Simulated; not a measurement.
{"material": "amorphous SiO₂/largely crystalline HfO₂ with an oxide layer of 75% Tb and 25% Ca", "family": "dipole layers between amorphous silica and largely crystalline hafnia", "design": {"dopant": "Tb", "codopant": "Ca", "share": 25}, "added_cations_1e14_per_cm2": {"Ca": 1.81, "Tb": 5.44}, "method": "Learned potentials made this structure. NEP89 quenched the two films, and PET-MAD relaxed them, and then, with every mass set to 25 u, melted the middle of the stack at 5000 K, held it at 3200 K for 4.5 ps, cooled it to 1400 K in 9 ps and then to 100 K, and relaxed it. r²SCAN in our DFT code at 500 eV (PAW, Γ point, dipole correction) then relaxed it for up to 12 steps, towards 0.12 eV/Å. Atoms tagged 0 stayed where the potentials put them, and those tagged 2 moved as one body. The undoped stacks' and crystalline oxides' values were calculated beforehand in our DFT code, with the same PAW files. A threshold shift is the vacuum step of a blank, which is the same stack with a layer of HfO₂, less this stack's. The learned potential is poor for open 4f shells, so it melted Y in place of Tb, and only the DFT relaxation tells the two apart. There Tb is trivalent, with its 4f electrons held in the core, so their levels are left out of the gap.", "check_against_measurements": "This method missed its check: for six elements, differences between mean shifts were 0.32 V off, where 0.25 was allowed and predicting no change gives 0.44. That supports a large change's direction, and not its size. The other quantities are unchecked. No measured shift was compared for Ca. No measured shift was compared for Tb.", "limits": "There is no silicon channel, gate metal or fixed charge, and the layer was put at the interface by hand. The potentials have no explicit long-range electrostatics. PET-MAD's energies favour large dipoles more than r²SCAN's do, so it probably exaggerates differences between layers. The slab's free faces can set its gap. The melt's height is fixed by an assumed volume for each oxide, which the added thickness mostly repeats.", "note": "This is one small glass. Its step scatters from glass to glass by 0.6 to 1.2 V, depending on the layer, so only the mean of many is a prediction. A state's shares are as our DFT code divides it among the atoms, and another division would give other shares.", "caution": "Some of these results are doubtful; see the notes after them.", "zero_of_the_shifts": "The blank only adds HfO₂ to HfO₂, which should shift nothing, yet its vacuum step lies 0.26 ± 0.05 V from that of the stack with no layer, for an unknown cause. So the zero of these shifts is unsure by about that much, and those from the blank were mostly more negative than the measured ones.", "threshold_shift_of_all_cells_V": {"mean": -0.544, "standard_error": 0.074, "cells": 127, "mean_from_the_stack_with_no_layer": -0.282}, "r2SCAN": {"vacuum_step_hafnia_less_silica_eV": -1.529, "slab_gap_eV": 3.173, "highest_filled_state_shares": {"O": 0.94, "Si": 0.04, "Hf": 0.0, "Tb": 0.01, "Ca": 0.01}, "lowest_empty_state_shares": {"O": 0.39, "Si": 0.0, "Hf": 0.61, "Tb": 0.0, "Ca": 0.0}, "threshold_shift_V": -0.015, "largest_force_left_eV_per_angstrom": 0.27, "dopants": {"Ca": {"effective_coordination_number": 3.76, "oxygen_bond_angstrom": 2.261, "share_of_its_oxygens_on_Si": 0.88, "share_of_its_oxygens_on_Hf": 0.12}, "Tb": {"effective_coordination_number": 5.52, "oxygen_bond_angstrom": 2.272, "share_of_its_oxygens_on_Si": 0.34, "share_of_its_oxygens_on_Hf": 0.69}}, "Si_O_Si_bridges": 42, "oxygens_on_one_Si": 12, "O_O_bonds": 0}, "structure_from_the_learned_potentials": {"cell_angstrom": [10.5, 10.5, 29.0], "elements": "O Si Si Si O O O Si O O O O O O O Si O O Si Si O O Si O O Si O O Si O Si O Si O Si O O O Si O O O O O Si Si O O O Si O O O O Si O O Si O O O O O Si O Si O Si Si Si O O O O O Hf O Hf O O Hf Hf Hf Hf Hf O O O Hf O O O O Hf O Hf O O O O O O O O O O O O O Hf O Hf Hf O Hf Hf O O O O Hf Hf O O O Hf O O Hf O Hf Hf Hf O O O Hf O O O O Hf O O Tb O O Ca Tb Tb O O Ca Tb Tb O O O O O Tb O O", "tags": "1110101001101010110001001000111010000111111011110110101010000101001110101111211111112121212222212212122212221221222111112111222111222211221221211111111111111111111", "positions_angstrom": [[1.064, 6.519, 13.258], [6.6, 9.79, 10.352], [2.66, 6.818, 13.43], [6.634, 8.382, 7.439], [1.065, 2.853, 16.311], [3.826, 2.789, 8.754], [9.623, 8.856, 13.309], [9.465, 2.589, 8.206], [0.504, 2.255, 7.743], [6.491, 4.736, 13.603], [1.919, 7.835, 9.629], [0.215, 10.23, 7.7], [5.032, 9.898, 10.791], [9.564, 5.928, 6.019], [2.979, 0.815, 12.127], [0.152, 10.073, 6.065], [0.611, 2.148, 12.057], [7.312, 3.366, 10.817], [8.408, 1.641, 5.77], [4.251, 2.934, 7.214], [5.741, 6.997, 7.441], [2.375, 3.051, 13.675], [5.97, 5.375, 7.362], [7.142, 5.053, 6.298], [7.056, 5.916, 11.312], [5.689, 0.572, 6.032], [8.088, 7.968, 6.895], [10.138, 7.206, 8.33], [10.431, 1.341, 10.809], [3.145, 6.727, 11.812], [6.461, 4.681, 10.438], [8.391, 1.663, 7.404], [3.642, 3.876, 9.983], [6.766, 9.087, 8.881], [2.854, 0.858, 6.077], [1.548, 0.157, 5.405], [4.211, 0.313, 5.362], [1.168, 0.786, 9.915], [0.33, 7.38, 9.749], [6.175, 2.154, 15.343], [4.935, 4.332, 10.809], [7.191, 0.813, 10.422], [3.083, 5.332, 9.461], [4.683, 4.481, 6.915], [9.135, 9.147, 11.798], [4.578, 0.373, 12.076], [9.049, 5.347, 13.063], [9.556, 2.311, 9.826], [3.076, 2.492, 6.152], [7.57, 1.755, 14.59], [0.791, 5.951, 10.486], [6.43, 4.784, 8.797], [9.906, 8.207, 10.732], [9.149, 4.119, 7.81], [7.468, 5.823, 12.946], [2.651, 0.53, 7.688], [3.322, 5.663, 14.3], [9.586, 7.378, 6.796], [9.504, 0.503, 5.371], [8.792, 3.213, 5.371], [6.974, 1.133, 5.181], [2.567, 3.288, 11.04], [6.045, 9.573, 6.526], [2.289, 2.263, 12.308], [5.433, 1.809, 7.068], [8.686, 4.574, 6.316], [7.545, 9.015, 11.466], [6.857, 1.988, 11.524], [2.422, 6.472, 10.406], [1.196, 0.878, 8.322], [7.624, 1.918, 12.95], [10.424, 8.464, 5.899], [9.85, 0.485, 16.949], [3.23, 2.437, 17.856], [2.74, 5.302, 18.46], [8.383, 6.461, 18.391], [10.105, 1.184, 22.004], [3.233, 3.603, 19.481], [4.741, 7.667, 20.03], [8.407, 2.408, 20.2], [2.866, 9.177, 15.926], [1.254, 1.21, 17.574], [10.049, 9.082, 19.738], [6.604, 9.015, 19.502], [6.605, 4.962, 23.392], [10.286, 5.251, 18.404], [4.857, 8.914, 23.757], [4.844, 2.441, 20.187], [4.857, 7.546, 22.286], [4.82, 5.106, 16.609], [3.101, 3.712, 21.806], [6.605, 6.43, 21.998], [10.109, 3.712, 21.809], [10.105, 4.961, 23.395], [3.103, 1.183, 22.001], [8.48, 1.012, 18.396], [4.852, 3.665, 23.757], [1.358, 8.911, 23.758], [6.99, 10.197, 17.839], [10.104, 6.431, 22.002], [4.924, 10.17, 19.466], [1.357, 3.664, 23.769], [1.354, 0.854, 23.819], [8.355, 0.858, 23.818], [4.704, 9.79, 16.145], [8.352, 6.109, 23.816], [6.612, 3.71, 21.809], [4.856, 0.856, 23.811], [9.743, 2.72, 18.086], [4.856, 2.296, 22.285], [6.613, 8.96, 21.803], [9.911, 3.952, 16.46], [1.355, 7.546, 22.284], [1.354, 6.108, 23.816], [8.356, 7.548, 22.284], [9.949, 3.793, 19.744], [5.093, 4.839, 19.438], [9.606, 0.166, 11.475], [0.686, 5.409, 15.841], [1.387, 8.046, 20.001], [10.105, 10.208, 23.389], [3.244, 9.017, 19.56], [0.241, 0.349, 19.236], [8.315, 7.674, 20.162], [3.107, 6.432, 22.002], [6.608, 10.211, 23.388], [10.107, 8.96, 21.802], [0.747, 8.31, 15.836], [6.566, 3.489, 19.725], [8.294, 10.184, 19.919], [1.354, 2.299, 22.293], [8.357, 2.3, 22.291], [3.104, 10.207, 23.388], [8.36, 3.666, 23.768], [8.085, 0.255, 14.866], [8.353, 5.466, 16.552], [3.104, 4.96, 23.393], [6.609, 1.182, 21.998], [1.786, 0.359, 15.716], [4.857, 6.108, 23.819], [8.359, 8.914, 23.759], [4.617, 6.3, 18.163], [3.104, 8.959, 21.801], [9.778, 7.902, 18.093], [5.096, 0.902, 17.512], [8.616, 2.934, 15.236], [1.342, 2.96, 20.021], [6.391, 9.127, 14.619], [2.77, 4.105, 15.57], [9.853, 6.908, 14.465], [5.261, 1.846, 11.763], [2.626, 10.252, 18.07], [0.397, 4.579, 12.259], [6.594, 4.331, 15.614], [1.165, 6.797, 17.593], [3.224, 7.814, 17.677], [6.533, 7.311, 18.14], [7.505, 7.169, 13.873], [6.854, 2.374, 18.088], [5.118, 10.236, 13.387], [10.278, 10.214, 15.015], [8.075, 4.901, 19.619], [3.0, 8.235, 14.165]]}, "structure_after_r2SCAN": {"cell_angstrom": [10.5, 10.5, 29.0], "elements": "O Si Si Si O O O Si O O O O O O O Si O O Si Si O O Si O O Si O O Si O Si O Si O Si O O O Si O O O O O Si Si O O O Si O O O O Si O O Si O O O O O Si O Si O Si Si Si O O O O O Hf O Hf O O Hf Hf Hf Hf Hf O O O Hf O O O O Hf O Hf O O O O O O O O O O O O O Hf O Hf Hf O Hf Hf O O O O Hf Hf O O O Hf O O Hf O Hf Hf Hf O O O Hf O O O O Hf O O Tb O O Ca Tb Tb O O Ca Tb Tb O O O O O Tb O O", "tags": "1110101001101010110001001000111010000111111011110110101010000101001110101111211111112121212222212212122212221221222111112111222111222211221221211111111111111111111", "positions_angstrom": [[0.425, 6.033, 13.159], [6.419, 9.808, 10.278], [1.944, 6.528, 13.496], [6.634, 8.382, 7.439], [0.354, 2.362, 16.228], [3.826, 2.789, 8.754], [9.315, 8.576, 13.208], [9.465, 2.589, 8.206], [0.504, 2.255, 7.743], [5.701, 4.803, 13.452], [1.705, 7.67, 9.992], [0.215, 10.23, 7.7], [4.837, 9.906, 10.626], [9.564, 5.928, 6.019], [2.796, 0.747, 12.087], [0.152, 10.073, 6.065], [0.442, 2.059, 12.066], [7.186, 3.364, 10.841], [8.408, 1.641, 5.77], [4.251, 2.934, 7.214], [5.741, 6.997, 7.441], [2.281, 2.912, 13.713], [5.97, 5.375, 7.362], [7.142, 5.053, 6.298], [6.8, 5.925, 11.293], [5.689, 0.572, 6.032], [8.088, 7.968, 6.895], [10.138, 7.206, 8.33], [10.34, 1.217, 10.796], [2.702, 6.158, 12.046], [6.307, 4.661, 10.413], [8.391, 1.663, 7.404], [3.496, 3.801, 9.991], [6.766, 9.087, 8.881], [2.854, 0.858, 6.077], [1.548, 0.157, 5.405], [4.211, 0.313, 5.362], [1.107, 0.744, 9.907], [0.127, 7.241, 9.825], [5.64, 1.792, 14.808], [4.798, 4.288, 10.76], [7.013, 0.83, 10.214], [2.844, 5.222, 9.498], [4.683, 4.481, 6.915], [8.879, 9.017, 11.733], [4.372, 0.275, 11.986], [8.353, 5.006, 13.202], [9.506, 2.286, 9.841], [3.076, 2.492, 6.152], [7.102, 1.373, 14.308], [0.45, 5.71, 10.416], [6.43, 4.784, 8.797], [9.528, 7.978, 10.681], [9.149, 4.119, 7.81], [6.894, 5.743, 12.966], [2.651, 0.53, 7.688], [2.474, 5.838, 14.863], [9.586, 7.378, 6.796], [9.504, 0.503, 5.371], [8.792, 3.213, 5.371], [6.974, 1.133, 5.181], [2.442, 3.162, 11.021], [6.045, 9.573, 6.526], [2.13, 2.201, 12.313], [5.433, 1.809, 7.068], [8.686, 4.574, 6.316], [7.294, 9.072, 11.447], [6.672, 1.915, 11.377], [2.093, 6.174, 10.565], [1.196, 0.878, 8.322], [7.502, 1.643, 12.732], [10.424, 8.464, 5.899], [9.171, -0.058, 16.843], [2.517, 1.988, 17.653], [2.0, 4.726, 18.19], [7.629, 5.853, 18.204], [9.299, 0.468, 21.789], [2.47, 3.054, 19.304], [3.963, 6.982, 19.876], [7.586, 1.755, 19.99], [2.173, 8.611, 15.723], [0.546, 0.742, 17.58], [9.263, 8.481, 19.541], [5.874, 8.368, 19.308], [5.799, 4.246, 23.177], [9.54, 4.713, 18.319], [4.05, 8.198, 23.542], [4.037, 1.778, 19.944], [4.05, 6.83, 22.071], [4.197, 4.48, 16.531], [2.294, 2.996, 21.591], [5.798, 5.714, 21.783], [9.302, 2.996, 21.594], [9.298, 4.245, 23.18], [2.297, 0.467, 21.786], [7.684, 0.407, 18.176], [4.046, 2.949, 23.542], [0.551, 8.195, 23.543], [6.218, 9.571, 17.636], [9.298, 5.715, 21.787], [4.221, 9.486, 19.432], [0.551, 2.948, 23.554], [0.548, 0.138, 23.604], [7.548, 0.142, 23.603], [3.964, 9.301, 16.056], [7.545, 5.393, 23.601], [5.806, 2.994, 21.594], [4.05, 0.14, 23.596], [8.878, 2.18, 17.881], [4.049, 1.58, 22.07], [5.806, 8.244, 21.588], [9.221, 3.493, 16.33], [0.548, 6.83, 22.068], [0.548, 5.392, 23.601], [7.549, 6.832, 22.069], [9.127, 3.183, 19.541], [4.292, 4.242, 19.318], [9.532, -0.013, 11.4], [-0.056, 4.98, 15.761], [0.595, 7.393, 19.776], [9.299, 9.492, 23.174], [2.48, 8.401, 19.434], [-0.526, -0.256, 19.122], [7.544, 7.028, 19.978], [2.3, 5.716, 21.787], [5.801, 9.495, 23.173], [9.301, 8.244, 21.587], [0.141, 7.9, 15.811], [5.769, 2.86, 19.502], [7.518, 9.56, 19.719], [0.548, 1.583, 22.078], [7.551, 1.584, 22.076], [2.298, 9.491, 23.173], [7.554, 2.95, 23.552], [7.579, -0.114, 14.662], [7.599, 4.919, 16.41], [2.298, 4.244, 23.178], [5.802, 0.466, 21.783], [1.234, -0.111, 15.781], [4.05, 5.392, 23.604], [7.552, 8.198, 23.544], [3.887, 5.73, 18.026], [2.298, 8.243, 21.586], [8.961, 7.345, 17.874], [4.172, 0.298, 17.616], [8.065, 2.511, 15.058], [0.555, 2.303, 19.69], [5.828, 8.886, 14.74], [2.091, 3.775, 15.68], [9.284, 6.614, 14.458], [5.098, 1.754, 11.707], [1.979, 9.894, 18.213], [-0.546, 4.316, 11.942], [5.9, 3.872, 15.313], [0.449, 6.32, 17.499], [2.528, 7.328, 17.588], [5.774, 6.708, 17.956], [7.051, 7.07, 13.889], [6.027, 1.743, 17.874], [4.875, 9.986, 13.226], [9.772, 9.974, 14.863], [7.267, 4.26, 19.402], [2.114, 8.135, 13.798]]}, "notes_on_the_results": {"known_limit": "Where our DFT code holds a lanthanide's 4f shell in the core, it uses pslibrary's PAW files with an added f projector. That projector was set by agreement with VASP, so a repeat in VASP isn't wholly independent. "}, "run_times": ["melt and quench of 2 cells with the learned potential PET-MAD, 64 runs (163 atoms): 2,043 to 5,479 s each on 4 vCPUs (AMD EPYC, Intel Xeon).", "r²SCAN relaxation in our DFT code, 127 runs (163 atoms): 131 to 1,026 s each on 16 vCPUs (AMD EPYC, Intel Xeon).", "HSE06 single point in our DFT code, 4 runs (163 atoms): 568 to 912 s each on 16 vCPUs (AMD EPYC, Intel Xeon)."]}